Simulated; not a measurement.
{"formula": "Cu2BeGeS4", "space_group": "I-42m", "property": "dielectric response", "method": {"name": "r²SCAN perturbation theory, at 0 K", "program": "dft"}, "notes": ["In our tests on crystals that have gaps under 1.5 eV and no Pb or Bi, the electronic permittivity was up to 40% off.", "Our six compounds of Cu had electronic permittivities 15 to 38% too high.", "The indices and the reflectance, at normal incidence, hold well below the gap and above the vibrations, and the polarisability is by Clausius and Mossotti's relation. A single permittivity is a mean over directions, and the single index and the reflectance follow from the mean electronic permittivity. The principal indices are listed lowest first, and the birefringence is their spread.", "Tensors have x along a and y in the plane of a and b, and a Born tensor is that of the atom at its site's listed position, with a row for each direction of the field.", "The listed frequencies are harmonic, at Γ and transverse, with each degenerate set given once. Stability away from Γ wasn't calculated.", "The static permittivity is for a cell that keeps its shape, so it leaves out any part from a piezoelectric strain.", "The remaining notes are on the crystal's structure and ground state.", "r²SCAN puts Cu's and Ag's filled d levels too high, so such a compound's gap is typically 0.6 to 1.1 eV too narrow, and can close."], "caution": "Some of these results are doubtful; see the notes after them.", "structure": {"cell": {"a": 5.072, "c": 10.663}, "sites": [["Cu", "4d", 0, 0.5, 0.25], ["Be", "2a", 0, 0, 0], ["Ge", "2b", 0, 0, 0.5], ["S", "8i", 0.2398, 0.2398, 0.1198]], "relaxed_in": "r²SCAN", "starting_structure": "a calculated one, made by putting other elements into a structure from the Materials Project or the Crystallography Open Database and relaxing it with the learned potential PET-OMat"}, "values": {"static_permittivity": 9.98, "electronic_permittivity": 7.87, "ionic_permittivity": 2.11, "refractive_index": 2.81, "principal_refractive_indices": [2.752, 2.752, 2.909], "birefringence": 0.157, "reflectance_below_the_gap": 0.225, "electronic_polarisability_Å3_per_formula_unit": 22.8, "static_permittivity_tensor": [[10.2, 0, 0], [0, 10.2, 0], [0, 0, 9.56]], "electronic_permittivity_tensor": [[7.57, 0, 0], [0, 7.57, 0], [0, 0, 8.47]], "born_charges_e": [{"site": "Cu", "mean": 0.56, "tensor": [[0.61, 0.24, 0], [-0.24, 0.61, 0], [0, 0, 0.46]]}, {"site": "Be", "mean": 1.86, "tensor": [[2.12, 0, 0], [0, 2.12, 0], [0, 0, 1.34]]}, {"site": "Ge", "mean": 3.0, "tensor": [[3.03, 0, 0], [0, 3.03, 0], [0, 0, 2.94]]}, {"site": "S", "mean": -1.5, "tensor": [[-1.59, -0.74, -0.13], [-0.74, -1.59, -0.13], [0.24, 0.24, -1.3]]}], "infrared_active_frequencies_cm-1": [105, 118, 167, 219, 249, 279, 354, 364, 459, 546], "permittivity_that_each_adds": [0.03, 0.0, 0.01, 0.08, 0.49, 0.01, 0.5, 0.13, 0.71, 0.15], "other_optical_frequencies_cm-1": [105, 308, 318, 345, 351], "highest_polar_longitudinal_frequency_cm-1": 561}, "ground_state": {"method": "r²SCAN", "program": "dft", "energy_above_hull_meV_per_atom": 26, "magnetic_order": "none"}, "notes_on_the_results": {"notes": ["The k-mesh may be coarse for the vibrations. It wasn't refined further, since a small error in their forces would change the static permittivity by under 4%.", "The least direct gap is only 0.77 eV in r²SCAN, whose gaps are usually too narrow, so the electronic permittivity and the figures that follow from it may be too large. In our tests r²SCAN's ε∞ was 7% above measurement in GaAs, but 29% in Cu₂O, whose band edge has d states.", "Of the 2.11 that the ions add to the mean permittivity, 0.71 comes from the vibration at 459 cm⁻¹ (kinetic energy 88% Be and 11% S), 0.50 from that at 354 cm⁻¹ (73% S and 26% Ge) and 0.49 from that at 249 cm⁻¹ (65% S, 17% Ge and 15% Cu). The polar vibrations' mean frequency, weighted by what each adds and taken over inverse squares, is 335 cm⁻¹. That leaves out those under 219 cm⁻¹, which together add only 0.04.", "The lowest optical vibration's kinetic energy is 89% Cu and 11% S, and the highest one's 81% Be and 16% S."], "on_the_method": {"known_error": "In our tests against measurements, in r²SCAN, electronic permittivities over 5, in transition metals' compounds, were typically 16% too high (12 crystals), and static ones under 20 in those compounds were 13% off (10, mostly measured at room temperature)."}}, "run_times": {"this_property": ["r²SCAN DFPT Γ-point phonons, permittivity and Born charges with their ground state (8 atoms, 288 k-points, further k-points of its own for the field's response): 40 s on 16 vCPUs (AMD EPYC)."]}}